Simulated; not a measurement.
{"formula": "SrZnPF", "space_group": "P4/nmm", "property": "point defect", "of": {"defect": "Li on Sr's site"}, "method": {"name": "r²SCAN supercell at one k-point, searched from several starting structures in PBEsol, corrected for its size, and set against HSE06's band edges", "program": "VASP 6.6.1, with our DFT code for the band edges and the permittivity, and pydefect 0.10.1 for the correction", "known_error": "Twenty-four acceptors' levels were 0.26 eV from measured ones on average, and mostly too deep; formation energies were 0.5 eV off for Schottky and Frenkel pairs, nearly all in halides, and a like calculation of neutral oxygen vacancies was 0.8 eV off."}, "notes": ["Charges from +1 to −1 were calculated, in a supercell of 64 atoms whose images lie 11.4 Å apart. There, at one mean-value k-point, away from Γ, VASP relaxed seven defect structures with PBEsol, and then, with r²SCAN, the best at each charge that the defect held. A relaxation stops, often at its first step in the second functional, once it is predicted to gain under 4 meV more in the first or 8 meV in the second, and that gain is counted. One that runs out of steps may have up to 50 meV left. The size correction (after Kumagai and Oba) uses a static permittivity of 12.1 to 16.5 by axis.", "Only the nearest neighbours are listed, so longer bonds may be left out.", "The remaining notes are on the crystal's structure and ground state.", "The gap in r²SCAN is typically 20 to 30% too narrow, by our tests."], "values": {"host_band_gap_eV": 1.71, "stable_charges": [0, -1], "transition_levels": [{"charges": "0/-1", "above_valence_band_eV": 0.05, "below_conduction_band_eV": 1.66, "kind": "shallow acceptor"}], "formation_energy_with_fermi_level_at_valence_band_top_eV": {"0": 1.46, "-1": 1.51}, "formation_energy_with_fermi_level_in_mid_gap_eV": 0.65, "growth_for_these_energies": {"favours_the_defect": "most", "chemical_potentials_from_elements_at_0_K_eV": {"Li": -1.45, "Sr": -3.0}, "in_equilibrium_with": ["solid LiF from the Materials Project", "solid ZnP₂ from the Materials Project", "solid Zn₃P₂ from the Materials Project"]}}, "structure": {"origin_choice": 2, "cell": {"a": 4.013, "c": 9.014}, "sites": [["Sr", "2c", 0.25, 0.25, 0.3412], ["Zn", "2a", 0.75, 0.25, 0], ["P", "2c", 0.25, 0.25, 0.8392], ["F", "2b", 0.75, 0.25, 0.5]], "relaxed_in": "r²SCAN", "starting_structure": "a measured one from the Crystallography Open Database"}, "ground_state": {"method": "r²SCAN", "program": "our DFT code", "energy_above_hull_meV_per_atom": 0, "magnetic_order": "none"}, "notes_on_the_results": {"notes": ["Aligned by the mean electrostatic potential, HSE06's valence-band top lies 0.29 eV below r²SCAN's, and its conduction-band bottom 0.23 eV above r²SCAN's, whose gap is 1.19 eV with the supercell's settings. Unless it is said below, a deep level stays put while those edges move, so its depth changes by that edge's shift.", "The level (0/−1) is shallow: no deeper state of its hole was found by a search that began in PBEsol, and a hydrogen-like model with a calculated band mass of 0.83 free-electron masses binds it by roughly 0.051 eV.", "At a charge of −1, it has 4 F at 1.98 Å, where Sr had 4 F at 2.46 Å and 4 P at 3.27 Å (of which 4 P are now 3.97 Å away), and lies 1.1 Å off the site.", "F₂ is taken as no richer than at 1000 K and 1 bar, and all else is at 0 K. With the Fermi level less than 0.20 eV below the conduction-band bottom its energy is below zero, so it would form until it had pushed the Fermi level back."]}, "run_times": {"this_property": ["Our DFT code, r²SCAN single point (8 atoms, 64 k-points): 5 s on 4 vCPUs (AMD EPYC).", "Our DFT code, HSE06 single point (8 atoms, 147 k-points): 21 s on 16 vCPUs (AMD EPYC).", "Our DFT code, r²SCAN single point with band energies (8 atoms, 128 k-points, bands at 4 k-points): 7 s on 4 vCPUs (AMD EPYC).", "Our DFT code, r²SCAN DFPT Γ-point phonons, permittivity and Born charges with their ground state (8 atoms, 144 k-points, 1,152-point k-mesh for the density and further k-points of its own for the field's response): 47 s on 16 vCPUs (AMD EPYC).", "pydefect, finite-size charge corrections, 6 runs: 2 to 3 s each on 4 vCPUs, summing to 13 s.", "Its runs, timed or not, include those on the perfect crystal, and any on an element, but not those behind its hull of competing phases."]}}